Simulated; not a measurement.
{"material": "amorphous SiO₂/largely crystalline HfO₂ with an oxide layer of Be, at 3.6×10¹⁴ cations/cm²", "family": "thinner and thicker dipole layers between amorphous silica and largely crystalline hafnia", "design": {"dopant": "Be", "codopant": null, "share": 50, "cations": 4}, "added_cations_1e14_per_cm2": {"Be": 3.63}, "method": "Learned potentials made this structure. NEP89 quenched the two films, and PET-MAD relaxed them, and then, with every mass set to 25 u, melted the middle of the stack at 5000 K, held it at 3200 K for 4.5 ps, cooled it to 1400 K in 9 ps and then to 100 K, and relaxed it. r²SCAN at 500 eV (PAW, Γ point, dipole correction) then relaxed it for up to 12 steps, towards 0.12 eV/Å. Atoms tagged 0 stayed where the potentials put them, and those tagged 2 moved as one body. The undoped stacks' and crystalline oxides' values were calculated beforehand in the DFT code, with the same PAW files. A threshold shift is the vacuum step of a blank, which is the same stack with a layer of HfO₂, less this stack's. The blank's layer has as many cations as this one. What HSE06 adds to the blank is taken from a blank with eight. No cell was tested for whether bonds still join the silica to the hafnia.", "check_against_measurements": "At this dose the method failed its check. With La, Al and Y, mean shifts from the blank were 0.165 V off, where predicting no shift gives 0.166, though the three came out in the measured order. From the stack with no layer, which wasn't the check's zero, they were 0.05 V off. The measured values were interpolated or scaled from other doses, and the other elements and quantities are unchecked at this one. No measured shift was compared for Be.", "limits": "There is no silicon channel, gate metal or fixed charge, and the layer was put at the interface by hand. The potentials have no explicit long-range electrostatics. PET-MAD's energies favour large dipoles more than r²SCAN's do, so it probably exaggerates differences between layers. The slab's free faces can set its gap. The melt's height is fixed by an assumed volume for each oxide, which the added thickness mostly repeats.", "note": "This is one small glass. Its step scatters from glass to glass by 0.6 to 1.2 V, depending on the layer, so only the mean of many is a prediction. A state's shares are as the DFT code divides it among the atoms, and another division would give other shares.", "zero_of_the_shifts": "The blank only adds HfO₂ to HfO₂, which should shift nothing, yet its vacuum step lies 0.21 ± 0.05 V from that of the stack with no layer, for an unknown cause. So the zero of these shifts is unsure by about that much, and those from the blank were mostly more negative than the measured ones.", "threshold_shift_of_all_cells_V": {"mean": 0.007, "standard_error": 0.064, "cells": 128, "mean_from_the_stack_with_no_layer": 0.22}, "r2SCAN": {"vacuum_step_hafnia_less_silica_eV": -0.689, "slab_gap_eV": 3.782, "highest_filled_state_shares": {"O": 0.95, "Si": 0.0, "Hf": 0.05, "Be": 0.0}, "lowest_empty_state_shares": {"O": 0.55, "Si": 0.43, "Hf": 0.02, "Be": 0.01}, "threshold_shift_V": -0.394, "largest_force_left_eV_per_angstrom": 0.063, "dopants": {"Be": {"effective_coordination_number": 3.08, "oxygen_bond_angstrom": 1.559, "share_of_its_oxygens_on_Si": 0.69, "share_of_its_oxygens_on_Hf": 0.69}}, "Si_O_Si_bridges": 39, "oxygens_on_one_Si": 17, "O_O_bonds": 0}, "structure_from_the_learned_potentials": {"cell_angstrom": [10.5, 10.5, 27.0], "elements": "O O Si Si Si Si O Si O O O Si O O O O O O O O Si Si Si Si O O O O O O O Si O O O O O O Si O Si O O O Si Si Si Si O O Si Si Si O O O Si O O O O O O Si Si Si O O O O O O Hf O O O Hf O Hf O O Hf Hf O Hf O O O O Hf O Hf Hf O O O O O O O O O O O O O O O O Hf O O Hf Hf O Hf O O O O Hf Hf Hf O Hf Hf Hf Hf O O O O O O Hf O O O O Hf Hf O O Hf O O O Be Be O Be Be", "tags": "01000011111001110101001001000010001001101101101111101111101100010011000011211122222122212221112211222121211111121222211212121221121122211211212111111111", "positions_angstrom": [[1.488, 1.186, 6.949], [3.487, 1.084, 10.337], [5.208, 3.607, 6.293], [2.001, 6.512, 8.514], [0.108, 1.765, 7.643], [2.524, 10.424, 6.723], [6.823, 3.861, 9.837], [7.401, 0.529, 12.06], [2.826, 3.906, 11.715], [4.018, 8.772, 12.459], [4.346, 2.519, 13.835], [10.142, 4.735, 7.943], [2.964, 9.984, 8.242], [10.304, 9.144, 9.553], [4.917, 9.455, 10.008], [8.304, 0.233, 10.688], [0.076, 7.246, 5.149], [6.79, 3.208, 14.479], [6.92, 10.474, 6.162], [6.445, 9.729, 12.185], [5.449, 0.636, 6.495], [6.545, 5.991, 6.435], [4.135, 4.887, 11.642], [3.738, 6.014, 6.158], [5.057, 3.62, 7.909], [8.028, 5.53, 11.38], [7.717, 6.801, 5.679], [5.443, 2.107, 5.816], [2.614, 6.814, 5.325], [1.752, 9.341, 5.791], [1.982, 7.373, 9.889], [5.653, 4.68, 8.973], [9.348, 0.839, 7.134], [1.266, 7.563, 7.518], [8.296, 8.067, 10.542], [9.539, 5.99, 7.123], [3.376, 6.123, 7.743], [0.114, 4.897, 16.243], [0.644, 7.208, 13.227], [9.103, 8.836, 6.264], [5.244, 8.9, 11.485], [0.116, 1.728, 9.224], [10.342, 3.314, 7.163], [8.426, 0.641, 13.28], [5.744, 2.926, 13.211], [9.23, 7.217, 6.079], [2.335, 0.729, 11.529], [7.404, 6.932, 11.086], [4.564, 5.156, 10.06], [9.133, 4.643, 9.167], [8.305, 4.153, 10.43], [4.172, 0.146, 9.12], [0.692, 3.537, 15.574], [10.005, 7.724, 14.251], [0.28, 7.848, 11.777], [1.788, 9.826, 10.96], [0.99, 8.533, 10.506], [7.96, 9.428, 8.359], [1.08, 1.869, 11.625], [6.448, 1.848, 12.162], [6.523, 4.466, 5.867], [3.907, 4.44, 5.73], [3.986, 0.092, 5.976], [8.734, 9.451, 9.769], [1.427, 7.761, 5.901], [8.323, 10.082, 6.932], [5.481, 4.259, 12.32], [3.674, 6.171, 12.411], [5.176, 6.732, 5.968], [1.083, 5.178, 8.554], [6.45, 5.825, 8.085], [5.37, 0.556, 8.115], [7.571, 1.498, 17.759], [4.559, 5.602, 16.002], [7.601, 4.155, 20.028], [2.25, 7.504, 17.042], [3.97, 6.63, 17.564], [9.234, 5.458, 18.217], [7.602, 7.936, 21.407], [0.607, 6.689, 19.826], [4.102, 4.16, 20.038], [5.852, 5.271, 20.312], [4.1, 7.938, 21.413], [5.936, 5.469, 18.178], [5.852, 0.027, 20.32], [0.602, 4.159, 20.038], [9.351, 1.39, 21.8], [2.419, 5.322, 18.246], [2.351, 1.394, 21.807], [4.101, 2.69, 21.431], [5.852, 1.392, 21.798], [0.742, 6.368, 17.684], [7.549, 6.896, 17.636], [4.033, 3.058, 16.39], [2.352, 9.087, 21.844], [2.352, 3.839, 21.851], [4.554, 8.596, 15.072], [1.001, 2.453, 16.706], [9.348, 3.835, 21.849], [0.604, 9.413, 20.028], [4.094, 1.441, 19.844], [0.656, 5.594, 12.99], [2.35, 6.644, 21.791], [7.644, 8.513, 16.118], [7.6, 1.437, 19.842], [9.286, 3.144, 11.238], [10.183, 3.055, 14.352], [9.795, 7.829, 17.322], [5.821, 0.191, 18.135], [5.8, 9.493, 16.303], [9.31, 0.325, 18.218], [4.09, 6.689, 19.827], [9.591, 8.949, 15.713], [0.604, 7.937, 21.412], [5.854, 9.083, 21.839], [2.352, 0.033, 20.325], [7.602, 9.41, 20.021], [7.664, 5.438, 16.269], [5.922, 7.347, 11.332], [4.1, 9.414, 20.028], [0.65, 0.665, 17.363], [0.602, 2.69, 21.432], [4.2, 1.517, 17.668], [9.353, 6.64, 21.779], [8.47, 1.88, 14.835], [9.352, 5.27, 20.311], [2.351, 5.277, 20.316], [2.928, 9.697, 14.671], [5.651, 7.943, 17.62], [5.855, 3.836, 21.85], [5.984, 2.753, 17.871], [2.453, 0.47, 18.209], [5.85, 6.642, 21.778], [0.603, 1.442, 19.845], [7.602, 2.688, 21.428], [1.262, 9.814, 15.886], [9.642, 0.501, 15.72], [9.35, 9.08, 21.837], [8.522, 2.993, 16.734], [5.901, 4.254, 16.457], [9.353, 0.027, 20.321], [2.053, 3.645, 14.61], [7.6, 6.683, 19.824], [1.19, 3.725, 12.734], [2.065, 7.857, 13.763], [2.677, 0.479, 13.104], [7.036, 0.753, 15.933], [3.511, 3.05, 14.955], [8.95, 4.595, 16.874], [4.074, 0.31, 16.054], [3.37, 7.485, 12.941], [10.349, 2.111, 10.624]]}, "structure_after_r2SCAN": {"cell_angstrom": [10.5, 10.5, 27.0], "elements": "O O Si Si Si Si O Si O O O Si O O O O O O O O Si Si Si Si O O O O O O O Si O O O O O O Si O Si O O O Si Si Si Si O O Si Si Si O O O Si O O O O O O Si Si Si O O O O O O Hf O O O Hf O Hf O O Hf Hf O Hf O O O O Hf O Hf Hf O O O O O O O O O O O O O O O O Hf O O Hf Hf O Hf O O O O Hf Hf Hf O Hf Hf Hf Hf O O O O O O Hf O O O O Hf Hf O O Hf O O O Be Be O Be Be", "tags": "01000011111001110101001001000010001001101101101111101111101100010011000011211122222122212221112211222121211111121222211212121221121122211211212111111111", "positions_angstrom": [[1.488, 1.186, 6.949], [3.531, 1.102, 10.322], [5.208, 3.607, 6.293], [2.001, 6.512, 8.514], [0.108, 1.765, 7.643], [2.524, 10.424, 6.723], [6.836, 3.831, 9.779], [7.514, 0.439, 11.934], [2.982, 3.838, 11.633], [4.098, 8.717, 12.47], [4.526, 2.361, 13.655], [10.142, 4.735, 7.943], [2.964, 9.984, 8.242], [10.372, 9.088, 9.474], [4.896, 9.432, 9.988], [8.404, 0.181, 10.577], [0.076, 7.246, 5.149], [6.984, 3.041, 14.304], [6.92, 10.474, 6.162], [6.519, 9.675, 12.105], [5.449, 0.636, 6.495], [6.545, 5.991, 6.435], [4.275, 4.828, 11.645], [3.738, 6.014, 6.158], [5.057, 3.62, 7.909], [8.041, 5.493, 11.352], [7.717, 6.801, 5.679], [5.443, 2.107, 5.816], [2.614, 6.814, 5.325], [1.752, 9.341, 5.791], [2.033, 7.354, 9.889], [5.653, 4.68, 8.973], [9.348, 0.839, 7.134], [1.266, 7.563, 7.518], [8.36, 8.0, 10.476], [9.539, 5.99, 7.123], [3.376, 6.123, 7.743], [0.316, 4.74, 15.988], [0.738, 7.148, 13.143], [9.103, 8.836, 6.264], [5.283, 8.865, 11.441], [0.12, 1.711, 9.214], [10.342, 3.314, 7.163], [8.593, 0.489, 13.099], [5.916, 2.808, 13.058], [9.23, 7.217, 6.079], [2.374, 0.718, 11.495], [7.442, 6.897, 11.039], [4.61, 5.198, 10.064], [9.148, 4.644, 9.172], [8.304, 4.113, 10.408], [4.172, 0.146, 9.12], [0.938, 3.38, 15.393], [10.126, 7.621, 14.205], [0.32, 7.884, 11.752], [1.844, 9.827, 10.886], [1.044, 8.529, 10.474], [7.96, 9.428, 8.359], [1.128, 1.855, 11.556], [6.605, 1.774, 11.974], [6.523, 4.466, 5.867], [3.907, 4.44, 5.73], [3.986, 0.092, 5.976], [8.809, 9.378, 9.71], [1.427, 7.761, 5.901], [8.323, 10.082, 6.932], [5.648, 4.173, 12.227], [3.877, 6.061, 12.516], [5.176, 6.732, 5.968], [1.083, 5.178, 8.554], [6.45, 5.825, 8.085], [5.37, 0.556, 8.115], [7.797, 1.226, 17.485], [4.775, 5.349, 15.732], [7.845, 3.834, 19.744], [2.456, 7.31, 16.856], [4.183, 6.398, 17.282], [9.464, 5.171, 17.966], [7.846, 7.615, 21.123], [0.85, 6.368, 19.541], [4.345, 3.84, 19.753], [6.096, 4.951, 20.027], [4.343, 7.618, 21.129], [6.154, 5.196, 17.915], [6.096, -0.294, 20.036], [0.845, 3.839, 19.753], [9.595, 1.069, 21.516], [2.638, 5.063, 17.95], [2.594, 1.074, 21.523], [4.345, 2.37, 21.147], [6.095, 1.071, 21.513], [0.966, 6.151, 17.442], [7.809, 6.659, 17.387], [4.22, 2.846, 16.203], [2.595, 8.766, 21.56], [2.595, 3.518, 21.566], [4.607, 8.279, 14.972], [1.279, 2.316, 16.522], [9.592, 3.514, 21.565], [0.848, 9.093, 19.743], [4.338, 1.121, 19.56], [0.748, 5.552, 12.823], [2.594, 6.324, 21.506], [7.825, 8.292, 15.898], [7.844, 1.116, 19.558], [9.267, 3.084, 11.203], [10.422, 2.909, 14.172], [9.925, 7.568, 17.162], [6.053, -0.09, 17.856], [5.983, 9.212, 16.067], [9.533, -0.045, 17.913], [4.333, 6.369, 19.543], [9.754, 8.856, 15.66], [0.847, 7.616, 21.128], [6.097, 8.762, 21.555], [2.595, -0.288, 20.041], [7.845, 9.089, 19.737], [7.895, 5.218, 16.015], [5.962, 7.33, 11.25], [4.343, 9.093, 19.743], [0.879, 0.538, 17.2], [0.845, 2.369, 21.148], [4.437, 1.284, 17.419], [9.596, 6.319, 21.495], [8.711, 1.729, 14.621], [9.595, 4.95, 20.027], [2.595, 4.956, 20.032], [3.063, 9.552, 14.546], [5.881, 7.681, 17.392], [6.098, 3.516, 21.566], [6.218, 2.47, 17.6], [2.701, 0.223, 17.939], [6.093, 6.322, 21.494], [0.847, 1.121, 19.56], [7.845, 2.367, 21.144], [1.432, 9.62, 15.775], [9.912, 0.428, 15.509], [9.594, 8.759, 21.553], [8.747, 2.776, 16.536], [6.127, 4.025, 16.229], [9.597, -0.294, 20.036], [2.277, 3.567, 14.431], [7.843, 6.363, 19.539], [1.32, 3.696, 12.607], [2.167, 7.731, 13.682], [2.703, 0.435, 13.056], [7.29, 0.501, 15.668], [3.704, 2.919, 14.774], [9.164, 4.377, 16.626], [4.33, 0.118, 15.776], [3.567, 7.374, 13.045], [10.347, 2.076, 10.614]]}, "run_times": ["melt and quench of 2 cells with the learned potential PET-MAD, 64 runs (152 atoms): 2,042 to 4,110 s each on 4 vCPUs (AMD EPYC, Intel Xeon).", "r²SCAN relaxation, 128 runs (152 atoms): 95 to 919 s each on 16 vCPUs (AMD EPYC, Intel Xeon).", "HSE06 single point, 4 runs (152 atoms): 384 to 696 s each on 16 vCPUs (AMD EPYC, Intel Xeon)."]}